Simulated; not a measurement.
{"material": "amorphous Al₅₁Ti₄₀Mg₉ oxide", "family": "amorphous high-κ oxides", "design": {"base": "Al", "second": "Mg", "second_percent": 9, "third": "Ti", "third_percent": 40, "fourth": null, "fourth_percent": 0, "nitrogen": 0}, "nominal_atomic_percent": {"Al": 19.21, "Mg": 3.39, "O": 62.34, "Ti": 15.07}, "method": "One cell of this glass, which learned potentials quenched from the melt and DFT then relaxed. One cell's values scatter about the glass's. Springs kept the hot anions from pairing. So fast a quench leaves more disorder than a real glass has, and the composition may really crystallise or unmix. VASP then calculated the cells in r²SCAN+rVV10 at one k-point, without spin. A cell counts as relaxed if no force is over 0.15 eV/Å. A learned potential proposes how the ions follow a strain or a field, and directions in which it slides are pinned. That can leave one cell's modulus a fifth too high. The moduli are Voigt's averages, an upper bound. Neighbours are counted within 1.32 times the cation's usual distance to its three nearest anions, and their means are over the cations. The mean bond length averages each kind of bond's median. The formation energy is from the elements' crystals and molecules, whose runs had their own cutoff and k-meshes, with no correction. The electrons' responses are plain r²SCAN's. The spectrum is of independent electrons on a finer mesh, with the empty bands raised by HSE06's shift. Tauc's line is fitted where α is 30,000 to 200,000 per cm, and no gap is given where it ends well below the cells' lowest transitions. The index is at 633 nm, from ε∞ in a finite field, with that spectrum's dispersion.", "check_against_measurements": {"summary": "Against measurements on dense films and bulk glasses of oxides and oxynitrides, this method's mean error, and its root-mean-square error in a change, were: density 1% low and 5% (45 cases); Young's modulus 18% low and 21% (29 cases); index 1% high and 3% (34 cases); dielectric constant κ 3% low and 37% (76 cases); Tauc gap 13% low and 23% (31 cases, and 1 with no value). Over amorphous materials of all sorts, they were 1% high and 2% for 50 bond lengths, and 1% high and 13% for 53 coordination numbers. No formation energy or thermal conductivity was compared.", "properties": {"density": {"bar": "met", "least_change_taken_as_resolved": "12%"}, "Young's modulus": {"bar": "missed, with an error in a change of 21% (23% among films), against a bar of 11% and 64% for predicting no change", "least_change_taken_as_resolved": "26%"}, "refractive index": {"bar": "missed, with an error in a change of 4.1% among films, against a bar of 3.5% and 19% for predicting no change", "least_change_taken_as_resolved": "7%"}, "dielectric constant κ": {"bar": "missed, with an error in a change of 37% (45% among films), against a bar of 15% and 90% for predicting no change", "least_change_taken_as_resolved": "57%"}, "Tauc gap": {"bar": "missed, with an error in a change of 23%, against a bar of 9% and 39% for predicting no change", "least_change_taken_as_resolved": "26%"}, "mean bond length": {"bar": "missed, with an error in a change of 2.7% among films, against a bar of 2% and 22% for predicting no change", "least_change_taken_as_resolved": "4%"}, "mean coordination number": {"bar": "missed, with an error in a change of 13% (15% among films), against a bar of 10% and 69% for predicting no change", "least_change_taken_as_resolved": "17%"}}}, "atoms_in_the_cell": {"Al": 20, "Mg": 3, "O": 63, "Ti": 15}, "density_g_per_cm3": 3.465, "youngs_modulus_gpa": 123.338, "mean_coordination": 5.0, "mean_bond_length_angstrom": 1.881, "formation_energy_ev_per_atom": -3.245, "static_dielectric_constant": 15.963, "refractive_index": 1.974, "tauc_gap_ev": 4.492, "bulk_modulus_gpa": 117.85, "shear_modulus_gpa": 46.523, "electronic_dielectric_constant": 3.746, "hse06_gap_between_levels_at_gamma_ev": 3.923, "failures": [], "structure_from_the_learned_potential": {"cubic_cell_side_angstrom": 10.369, "positions_angstrom": {"Al": [[10.142, 8.631, 1.487], [5.229, 0.337, 7.267], [0.809, 2.634, 8.933], [9.358, 5.613, 0.932], [6.356, 5.135, 7.465], [7.062, 9.825, 2.449], [3.525, 4.216, 8.54], [5.286, 6.675, 9.337], [9.355, 0.605, 0.504], [1.326, 6.545, 5.926], [2.222, 1.849, 6.755], [3.263, 8.088, 7.742], [4.521, 9.165, 0.351], [2.475, 4.857, 3.632], [7.49, 3.756, 5.479], [4.34, 2.943, 5.652], [4.831, 5.677, 2.645], [0.581, 3.032, 1.804], [2.416, 9.353, 2.681], [4.508, 5.981, 5.934]], "Mg": [[7.02, 7.221, 1.194], [2.14, 0.702, 0.319], [9.793, 4.807, 4.004]], "O": [[7.642, 5.217, 0.777], [2.303, 0.695, 2.303], [3.437, 9.264, 4.045], [7.298, 3.615, 7.354], [0.406, 6.031, 7.351], [8.662, 9.819, 1.651], [9.0, 0.641, 9.159], [9.551, 3.092, 8.48], [3.01, 5.914, 2.247], [5.443, 4.019, 2.206], [6.615, 5.392, 5.618], [7.954, 8.047, 6.067], [5.982, 2.955, 4.971], [9.436, 8.168, 8.817], [4.091, 5.123, 4.333], [3.205, 8.563, 1.351], [2.06, 3.358, 7.949], [6.834, 2.672, 10.358], [8.723, 6.414, 4.012], [1.264, 1.028, 8.165], [2.824, 5.666, 9.407], [5.961, 0.22, 5.624], [1.179, 2.429, 0.234], [2.225, 3.4, 2.666], [6.769, 7.599, 9.613], [8.077, 1.327, 6.589], [0.316, 2.207, 3.511], [1.131, 7.283, 0.454], [4.034, 7.965, 9.42], [5.147, 7.406, 5.099], [1.583, 0.684, 5.353], [6.273, 6.604, 2.935], [9.052, 0.115, 4.413], [1.574, 8.491, 8.276], [9.817, 9.847, 6.73], [3.991, 1.623, 6.878], [9.977, 5.459, 9.63], [4.167, 9.309, 6.875], [5.999, 9.121, 1.269], [9.05, 7.287, 1.332], [5.656, 4.931, 9.119], [4.098, 3.145, 9.868], [7.938, 5.988, 7.867], [0.443, 9.934, 0.288], [6.055, 1.306, 8.502], [3.927, 0.228, 9.885], [6.829, 8.999, 4.012], [9.331, 2.05, 1.482], [4.117, 1.801, 4.032], [4.981, 1.459, 1.569], [6.884, 9.525, 7.649], [0.896, 8.158, 5.478], [8.269, 3.314, 3.887], [7.051, 1.145, 2.965], [0.709, 9.006, 2.983], [9.233, 4.338, 5.914], [2.962, 6.729, 6.585], [4.965, 6.247, 0.761], [1.192, 5.492, 4.568], [10.262, 4.626, 2.025], [4.476, 4.363, 6.921], [5.394, 6.726, 7.519], [2.506, 3.046, 5.365]], "Ti": [[9.301, 4.786, 7.637], [6.204, 4.275, 0.44], [8.874, 1.749, 3.312], [7.202, 6.951, 4.533], [7.649, 7.936, 8.053], [2.912, 6.714, 0.585], [0.476, 6.962, 9.045], [5.096, 1.72, 10.139], [4.875, 9.115, 5.005], [7.717, 9.89, 5.775], [0.379, 9.701, 4.93], [7.841, 1.949, 8.176], [0.109, 9.857, 8.339], [2.228, 1.864, 3.782], [5.574, 2.326, 3.078]]}}, "structure_relaxed_by_dft": {"cubic_cell_side_angstrom": 10.387, "positions_angstrom": {"Al": [[10.16, 8.651, 1.491], [5.236, 0.341, 7.276], [0.815, 2.639, 8.946], [9.392, 5.621, 0.925], [6.385, 5.127, 7.487], [7.067, 9.843, 2.462], [3.549, 4.2, 8.543], [5.263, 6.653, 9.357], [9.354, 0.604, 0.508], [1.354, 6.564, 5.953], [2.23, 1.85, 6.767], [3.218, 8.139, 7.773], [4.53, 9.154, 0.355], [2.485, 4.871, 3.635], [7.506, 3.783, 5.476], [4.356, 2.956, 5.65], [4.841, 5.692, 2.647], [0.576, 3.031, 1.812], [2.417, 9.359, 2.687], [4.531, 6.001, 5.954]], "Mg": [[7.035, 7.22, 1.193], [2.15, 0.703, 0.335], [9.812, 4.842, 4.014]], "O": [[7.678, 5.222, 0.786], [2.31, 0.689, 2.318], [3.435, 9.283, 4.056], [7.293, 3.596, 7.339], [0.405, 6.073, 7.368], [8.667, 9.834, 1.661], [9.002, 0.646, 9.175], [9.575, 3.103, 8.472], [3.017, 5.917, 2.25], [5.459, 4.037, 2.204], [6.633, 5.41, 5.631], [7.948, 8.062, 6.08], [6.0, 2.973, 4.968], [9.388, 8.215, 8.804], [4.101, 5.139, 4.346], [3.214, 8.562, 1.36], [2.068, 3.363, 7.957], [6.866, 2.687, 10.359], [8.743, 6.447, 4.006], [1.247, 1.035, 8.159], [2.923, 5.643, 9.443], [5.958, 0.224, 5.626], [1.171, 2.426, 0.235], [2.216, 3.407, 2.679], [6.748, 7.588, 9.641], [8.081, 1.295, 6.613], [0.32, 2.197, 3.516], [1.146, 7.308, 0.421], [4.017, 7.962, 9.43], [5.157, 7.427, 5.117], [1.59, 0.691, 5.374], [6.281, 6.625, 2.942], [9.069, 0.113, 4.418], [1.534, 8.525, 8.298], [9.832, 9.858, 6.713], [4.007, 1.633, 6.879], [10.021, 5.468, 9.646], [4.148, 9.336, 6.897], [6.007, 9.133, 1.279], [9.079, 7.302, 1.292], [5.667, 4.914, 9.142], [4.094, 3.09, 9.846], [7.969, 5.966, 7.905], [0.428, 9.952, 0.282], [6.076, 1.292, 8.518], [3.938, 0.208, 9.915], [6.853, 9.015, 4.027], [9.348, 2.043, 1.498], [4.128, 1.84, 4.023], [5.029, 1.468, 1.569], [6.833, 9.52, 7.653], [0.97, 8.189, 5.499], [8.293, 3.326, 3.894], [7.069, 1.14, 3.002], [0.711, 9.01, 2.98], [9.248, 4.368, 5.913], [2.986, 6.747, 6.639], [4.983, 6.261, 0.772], [1.209, 5.509, 4.59], [10.277, 4.632, 2.035], [4.495, 4.378, 6.931], [5.471, 6.733, 7.54], [2.517, 3.044, 5.371]], "Ti": [[9.347, 4.807, 7.643], [6.238, 4.281, 0.446], [8.889, 1.747, 3.326], [7.214, 6.97, 4.536], [7.567, 7.926, 8.055], [2.91, 6.711, 0.578], [0.402, 7.03, 9.057], [5.119, 1.704, 10.151], [4.869, 9.135, 5.026], [7.725, 9.899, 5.767], [0.387, 9.721, 4.957], [7.851, 1.966, 8.186], [0.067, 9.897, 8.348], [2.227, 1.872, 3.799], [5.599, 2.342, 3.088]]}}, "run_times": ["melt and quench on the learned potential PET-MAD-S 1.6 (with VASP's single points, to correct its pressure), 6 runs (98 to 101 atoms): 6,552 to 9,661 s each on 4 vCPUs (AMD EPYC).", "r²SCAN+rVV10 relaxation in VASP, 6 runs (98 to 101 atoms): 398 to 1,717 s each on 16 vCPUs (AMD EPYC, Intel Xeon).", "r²SCAN response to a field in VASP, 4 runs (98 to 101 atoms): 1,556 to 1,748 s each on 16 vCPUs (AMD EPYC, Intel Xeon).", "r²SCAN+rVV10 force constants in VASP, 4 runs (98 to 101 atoms): 531 to 1,385 s each on 16 vCPUs (AMD EPYC, Intel Xeon).", "r²SCAN+rVV10 elastic constants in VASP, 6 runs (98 to 101 atoms): 871 to 2,352 s each on 16 vCPUs (AMD EPYC, Intel Xeon).", "HSE06 levels in VASP, 4 runs (98 to 101 atoms): 184 to 358 s each on 16 vCPUs (AMD EPYC).", "r²SCAN optical spectrum in VASP, 4 runs (98 to 101 atoms): 507 to 748 s each on 16 vCPUs (AMD EPYC)."]}